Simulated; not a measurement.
{"formula": "KSiF6", "space_group": "R-3m", "property": "magnetocrystalline anisotropy and orbital moments", "method": {"name": "r²SCAN with spin–orbit coupling, by second variation with a local stand-in for r²SCAN's exchange–correlation kernel in the spins' response", "program": "dft", "known_error": "On 20 ferromagnetic metals in our tests, given their measured structures and orders, it had the measured easy direction for 15 and the anisotropy constant within a factor of two for 10, but another order can reverse its sign."}, "notes": ["These values belong to the calculated collinear order, which may well not be the real one, and another order would have others.", "The finest k-mesh has 3,456 points, with 69 empty bands and a smearing of 0.1 eV.", "The remaining notes are on the crystal's structure and ground state.", "r²SCAN can give a metal moments that are too large, or that the real one lacks, and can choose the wrong order."], "caution": "The crystal's structure or ground state is in some doubt; see the notes after the results.", "values": {"anisotropy_constant_MJ_per_m3": null}, "structure": {"cell": {"a": 7.185, "c": 7.133}, "sites": [["K", "3a", 0, 0, 0], ["Si", "3b", 0, 0, 0.5], ["F", "18h", 0.1097, 0.8903, 0.6378]], "relaxed_in": "r²SCAN", "starting_structure": "a calculated one from the Alexandria database"}, "ground_state": {"method": "r²SCAN", "program": "dft", "energy_above_hull_meV_per_atom": 69, "magnetic_order": "ferromagnetic", "kind_of_order_is_decided_in_this_method": false}, "notes_on_the_results": {"notes": ["None of the figures below is given as a value, since it is an oxide or a halide that comes out as a metal, which is often false and then spoils the anisotropy.", "Spin–orbit coupling is added to the collinear state by second variation. In r²SCAN the spin moments within atomic spheres are F 0.16 μB. The net spin moment gives μ₀M = 0.11 T.", "The easy axis comes out as c. Spins at right angles to it, along a, cost 0.0155 meV per magnetic atom more, so K = 0.140 MJ/m³, to within about 0.120 from the k-points and their smearing.", "Orbital moments within atomic spheres, in second variation, with the spins along c and then along a, and positive where parallel to the atom's spin: F 0.004 and 0.005 μB.", "The remaining notes are on the crystal's structure and ground state.", "The magnetic order is undecided, since the lowest states are too close to rank with confidence.", "The crystal's carriers and moments are those of holes in its anions' p bands. A functional without exact exchange spreads such holes too far, and so can a hybrid on the same symmetric structure. A real crystal would probably trap them, on single anions or in bonds between two, and not be a magnetic metal."]}, "run_times": {"this_property": ["r²SCAN single point with force-theorem magnetic anisotropy (8 atoms, 432 k-points, spin-polarised): 73 s on 4 vCPUs (Intel Xeon).", "r²SCAN single point with force-theorem magnetic anisotropy (8 atoms, 432 k-points, 3,456-point k-mesh for the non-self-consistent bands, spin-polarised): 27 s on 16 vCPUs (AMD EPYC).", "pymatgen, Ewald sums of magnetic dipoles: 1 s on 4 vCPUs (AMD EPYC).", "Together these used 12 vCPU-minutes."]}}